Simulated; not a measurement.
{"formula": "C5H7ClN2NiO4", "space_group": "Pna2_1", "property": "band gap and magnetic moments under pressure", "method": {"name": "r²SCAN+rVV10, from cells of slightly less and more volume with the shape and atoms relaxed, at 0 K", "program": "dft", "known_error": "In our tests of r²SCAN on nine mostly stiff crystals without moments, the gap's dE/d ln V was on average 1.0 eV from the measured one and its dE/dP 7 meV per GPa, though a soft crystal's error per GPa can be many times that, and those tests say nothing of a magnet's slopes."}, "notes": ["The remaining notes are on the crystal's structure and ground state.", "Without a U, the gap in r²SCAN+rVV10 of a compound with moments on an open d shell can be several times too narrow.", "r²SCAN+rVV10 can choose the wrong magnetic order, or give one to a crystal that really has none."], "caution": "The crystal's structure or ground state is in some doubt; see the notes after the results.", "values": {"gap_slope_with_pressure_meV_per_GPa": -86.6, "gap_slope_with_log_volume_eV": 1.89, "least_direct_gap_slope_with_log_volume_eV": 1.85, "log_moment_slope_with_log_volume": -0.02, "hydrostatic_bulk_modulus_GPa": 21.8}, "structure": {"cell": {"a": 10.628, "b": 11.567, "c": 6.827}, "sites": [["Ni", "4a", 0.2187, 0.1897, -0.0009], ["C", "4a", 0.0645, 0.8244, 0.4447], ["C", "4a", 0.1235, 0.3914, 0.7592], ["C", "4a", 0.1406, 0.4979, 0.6701], ["C", "4a", 0.1508, 0.9956, 0.256], ["C", "4a", 0.1682, 0.8895, 0.345], ["O", "4a", 0.0434, 0.1324, 0.9364], ["O", "4a", 0.0954, 0.731, 0.526], ["O", "4a", 0.0956, 0.7184, 1.0032], ["O", "4a", 0.2337, 0.5902, 0.2494], ["N", "4a", 0.2194, 0.3374, 0.8438], ["N", "4a", 0.2463, 0.0485, 0.1662], ["H", "4a", 0.0215, 0.7105, 0.9203], ["H", "4a", 0.033, 0.3489, 0.7605], ["H", "4a", 0.0597, 0.0371, 0.2548], ["H", "4a", 0.0639, 0.5436, 0.6002], ["H", "4a", 0.1612, 0.7512, 0.9197], ["H", "4a", 0.176, 0.6259, 0.1541], ["H", "4a", 0.214, 0.5081, 0.2587], ["Cl", "4a", 0.1679, 0.3132, 0.2809]], "relaxed_in": "r²SCAN+rVV10", "starting_structure": "a measured one from the Crystallography Open Database"}, "ground_state": {"method": "r²SCAN+rVV10", "program": "dft", "energy_above_hull_meV_per_atom": 172, "band_gap_eV": 1.85, "magnetic_order": "ferrimagnetic", "kind_of_order_is_decided_in_this_method": false}, "notes_on_the_results": {"notes": ["With 2% less and more volume (steps of 0.02 in ln V), and the shape and atoms relaxed, in the same magnetic order, the pressure changes by +0.45 and −0.42 GPa, which is a bulk modulus of 21.8 GPa. Each 1% of volume changes a by 0.16%, b by −0.16% and c by 1.01%.", "The r²SCAN+rVV10 gap changes by −36 meV when squeezed and by +39 meV when stretched, so dE/d ln V is 1.89 eV and dE/dP is −86.6 meV per GPa.", "The least direct gap changes by −36 meV when squeezed and by +38 meV when stretched, so its dE/d ln V is 1.85 eV and its dE/dP is −84.9 meV per GPa.", "The integral of the spin density's size, which is 0.11 μB per atom, changes by +0.03% when squeezed and by −0.04% when stretched, so d ln m/d ln V is −0.02. The net moment doesn't change.", "The remaining notes are on the crystal's structure and ground state.", "The magnetic order is undecided, since the lowest states are too close to rank with confidence.", "The gap depends on the order: in r²SCAN+rVV10 and on the same k-points, another state, with opposed spins and no net moment, has a gap that is 0.09 eV wider."]}, "run_times": {"this_property": ["r²SCAN+rVV10 relaxation in a fixed cell, 9 runs (80 atoms, 54 k-points, spin-polarised): from 2.1 min (3 steps) to 13 min (7 steps) on 16 vCPUs, summing to 71 min.", "r²SCAN+rVV10 single point with band energies, 3 runs (80 atoms, 54 k-points, spin-polarised): from 84 s to 3.2 min (both of those: bands at 28 k-points) on 16 vCPUs, summing to 7.7 min.", "Together these used 21 vCPU-hours."]}}